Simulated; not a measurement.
{"formula": "TiRhSn", "space_group": "P6_3/mmc", "property": "plasma frequency and Fermi velocity", "method": {"name": "r²SCAN", "program": "The DFT code and BoltzTraP2 26.3.1", "known_error": "In our tests on 28 metals, its plasma frequencies missed the measured ones by 13% in the median and were mostly too high, most of all in the magnets Fe and FeSn, at 1.7 and 2.6 times the measured."}, "notes": ["BoltzTraP2 interpolated the bands from 1386 irreducible k-points. The sums over the Fermi surface are at 300 K, without spin–orbit coupling. The plasma frequency is Drude's, unscreened. All electrons are taken to have one mean free path λ, which isn't calculated. Correlations that make electrons heavier are left out.", "These are the figures of the magnetic order that is given, and can change much with that order.", "The remaining notes are on the crystal's structure and ground state.", "r²SCAN puts grey tin, the reference for Sn, about 0.1 eV per atom too far below white tin, the metal (against the real difference in Mehl et al., arXiv:2010.07168). So a metal's formation energy can be about 0.1 eV too high for each Sn atom, as our fit to measured intermetallics also finds, with a wide scatter. That changes its energy above the hull only where elemental Sn is a competing phase."], "caution": "The crystal's structure or ground state is in some doubt; see the notes after the results.", "structure": {"cell": {"a": 4.568, "c": 5.575}, "sites": [["Ti", "2a", 0, 0, 0], ["Rh", "2c", "1/3", "2/3", 0.25], ["Sn", "2d", "1/3", "2/3", 0.75]], "relaxed_in": "r²SCAN", "starting_structure": "a calculated one from the Alexandria database"}, "values": {"plasma_frequency_eV": 3.37, "rms_fermi_velocity_1e5_m_per_s": 3.99, "resistivity_times_mean_free_path_1e-16_ohm_m2": 18.7, "lowest_plasma_frequency_eV": 3.36, "highest_plasma_frequency_eV": 3.38, "resistivity_times_mean_free_path_along_best_axis_1e-16_ohm_m2": 17.4, "resistivity_times_mean_free_path_along_worst_axis_1e-16_ohm_m2": 19.4}, "ground_state": {"method": "r²SCAN", "program": "dft", "energy_above_hull_meV_per_atom": 74, "magnetic_order": "antiferromagnetic"}, "notes_on_the_results": {"notes": ["The plasma frequency is 3.38 eV in the ab plane and 3.36 along c, with a root mean square of 3.37. On their own k-mesh, these sums have 0.46 states per eV and atom at the Fermi level.", "The resistivity times λ is 19.4 × 10⁻¹⁶ Ω m² in the ab plane and 17.4 along c, with a harmonic mean of 18.7.", "The remaining notes are on the crystal's structure and ground state.", "Another structure of this formula, one from Alexandria in space group Cm, lies 65 meV per atom below the crystal.", "Only some starts reach its moments, and DFT often gives such a metal moments that the real one lacks, so this one's may not be real.", "In its magnetic order, a distortion shifts atoms by up to 0.01 Å, which is averaged out in the structure that is given."]}, "run_times": {"this_property": ["r²SCAN single point with band energies, 12 runs (12 atoms, 605 k-points, spin-polarised): from 18 s (bands at 42 k-points) to 2.3 min (bands at 297 k-points) on 16 vCPUs, summing to 11 min.", "BoltzTraP2, band interpolation and Boltzmann transport, 5 runs (12 atoms, 22 bands): from 8 s (42 irreducible k-points) to 41 s (1,386 irreducible k-points) on 4 vCPUs (AMD EPYC), summing to 84 s.", "Together these used 3.1 vCPU-hours."]}}